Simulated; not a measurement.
{"formula": "C3H6IN3S2", "space_group": "C2/c", "property": "refractive index and optical absorption", "method": {"name": "r²SCAN+rVV10 by independent particles, moved to HSE06's gap, without excitons, local fields, phonons or spin–orbit coupling", "program": "dft", "known_error": "In our tests on three crystals of molecules or rare-gas atoms the refractive index was 6 to 9% too high, partly because their relaxed cells are denser than the measured ones."}, "notes": ["Local fields, which are strong in a molecule or a molecular ion, would lower the index most along its bonds, and can halve the birefringence. If p, d or f levels of I form a band edge, spin–orbit coupling mixes them, which can brighten a weak or forbidden transition, though not one that parity forbids, and can shrink the spread between polarisations.", "The onsets rest on HSE06's gap, which is too narrow in such crystals, and leave out excitons, which lower a real edge and so take back much of that error, or reverse it. In our two tests, that gap lay 0.3 and 0.4 eV above the measured edge of absorption.", "Coordinates of k are in the reciprocal axes of the conventional cell.", "The remaining notes are on the crystal's structure and ground state.", "In a crystal of molecules, the gap in r²SCAN+rVV10 was typically 35 to 45% narrower than by G₀W₀ in our tests.", "With spin–orbit coupling a gap in r²SCAN+rVV10 is usually too narrow, so it needn't be nearer the real one than the gap without."], "caution": "Some of these results are doubtful; see the notes after them.", "values": {"refractive_index_at_long_wavelengths": 1.94, "electronic_permittivity": 3.74, "refractive_index_at_589_nm": 2.01, "refractive_index_at_589_nm_by_polarisation": {"at 52° from a": 1.73, "along b": 2.1, "at 32° from c": 2.16}, "birefringence_at_long_wavelengths": 0.369, "birefringence_at_589_nm": 0.425, "abbe_number": 17, "onset_of_direct_absorption_at_1_per_μm_eV": 3.53, "onset_above_band_gap_eV": 0.08, "onset_of_direct_absorption_at_10_per_μm_eV": 3.76, "direct_absorption_at_589_nm_per_μm": 0, "efficiency_of_an_ideal_solar_cell_0.5_μm_thick_by_direct_absorption_percent": 1.2}, "structure": {"cell": {"a": 10.979, "b": 18.893, "c": 8.125, "beta": 109.31}, "sites": [["C", "8f", 0.1733, 0.0936, 0.3504], ["C", "8f", 0.1864, 0.2205, 0.2078], ["C", "8f", 0.2014, 0.4005, 0.835], ["H", "8f", 0.0853, 0.0676, 0.5282], ["H", "8f", 0.0909, 0.4165, 0.9919], ["H", "8f", 0.1026, 0.2096, 0.0931], ["H", "8f", 0.1295, -0.0032, 0.4183], ["H", "8f", 0.1298, 0.4922, 0.8945], ["H", "8f", 0.1964, 0.2775, 0.2298], ["N", "8f", 0.1247, 0.0496, 0.4385], ["N", "8f", 0.1379, 0.4389, 0.916], ["N", "8f", 0.2242, 0.0655, 0.2384], ["S", "8f", 0.1647, 0.1833, 0.3999], ["S", "8f", 0.1691, 0.3098, 0.8278], ["I", "4e", 0, 0.3893, 0.25], ["I", "4e", 0, 0.8708, 0.25]], "relaxed_in": "r²SCAN+rVV10", "starting_structure": "a measured one from the Crystallography Open Database"}, "ground_state": {"method": "r²SCAN+rVV10", "program": "dft", "energy_above_hull_meV_per_atom": 139, "magnetic_order": "none"}, "notes_on_the_results": {"notes": ["Every transition is moved up by 0.71 eV, which makes the least direct gap 3.47 eV, as in HSE06. The band gap in HSE06 is 3.44 eV, and without phonons nothing is absorbed between the two.", "The transition across r²SCAN+rVV10's least direct gap, at the zone-boundary point k = (0, 1, 0), is weak: its Kane energy 2|p|²/m is 0.03 eV, as a mean over polarisations. The first transition at that point whose mean Kane energy is 1 eV or more lies 1.54 eV higher.", "Some polarisation reaches 1 per μm at 3.49 eV, and at 3.70 eV all of them do, a spread of 0.21 eV. The first polarisation lies along b and the last at 52° from a, 90° apart.", "Up to 10 eV, the mean ε₂, smoothed by 0.1 eV, has peaks of 1.6 at 4.0 eV, 4.2 at 5.1 eV, 4.3 at 7.1 eV and 4.8 at 8.4 eV.", "Spin–orbit coupling, which is left out, narrows the least direct gap by 0.19 eV, and may move the onsets by as much."]}, "run_times": {"this_property": ["HSE06 single point with band energies (60 atoms, 12 k-points, bands at 4 k-points): 59 s on 32 vCPUs (Intel Xeon).", "r²SCAN+rVV10 single point with independent-particle optics (60 atoms, 24 k-points, 297 bands, k·p interpolation between the k-points): 80 s on 16 vCPUs (Intel Xeon).", "r²SCAN+rVV10 single point with independent-particle optics (60 atoms, 24 k-points, 1 k-point for the optics, 92 empty bands): 48 s on 16 vCPUs (Intel Xeon).", "Together these used 66 vCPU-minutes."]}}